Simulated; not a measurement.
{"series": "Capture at the levels of Ge_Si–Zn_Si in silicon", "what_changes": "the charge", "about": "These values are gathered from the members' own records, and the series may have further members that aren't given here. A pair of members is compared in the methods that have both. The methods disagree on it if two put it in opposite orders, each by more than any stated margin, and it's otherwise too close to tell if one is within that margin. Signs are counted likewise. A percentage is null where the mean size is within the margin. Agreement between methods doesn't show that they're right.", "quantities": [{"quantity": "the level above the valence band, in eV", "methods_and_checks": ["DFT, in supercells of 120 to 224 sites, with the screened hybrid HSE06, r²SCAN with 1/ε∞ of exact exchange (DD-r²SCAN), the middle-range hybrid HISS and plain r²SCAN. Each has its own band edges and its own curves, along the line between the two charges' minima. A small v is a vacancy. HSE06's levels passed their lab check, missing 55 measured ones, mostly in Si, Ge and GaN, by 0.13 eV on average (10% of the gap), while HISS's and r²SCAN's failed it. HSE06's differences within a host missed by 0.14 eV, nearly their own mean size, its only three in oxides were about 0.4 eV too shallow, and no gate oxide or silicon nitride was checked."], "members": [{"member": "(0/-1)", "note": "Its own record has further notes.", "HSE06": 0.31, "DD-r²SCAN": 0.3, "HISS": 0.44, "r²SCAN": 0.21}, {"member": "(-1/-2)", "note": "Its own record has further notes.", "HSE06": 0.68, "DD-r²SCAN": 0.67, "HISS": 0.86, "r²SCAN": 0.48}], "agreement": {"margin": 0.03, "all methods": {"on_each_member's_sign": {"disagree": 0}, "on_each_pair's_order": {"disagree": 0}}, "DD-r²SCAN against HSE06": {"on_each_member's_sign": {"disagree": 0}, "on_each_pair's_order": {"disagree": 0}, "mean_difference": -0.01, "mean_absolute_difference_in_changes_between_members_as_percent_of_their_mean_size": 0.0}, "HISS against HSE06": {"on_each_member's_sign": {"disagree": 0}, "on_each_pair's_order": {"disagree": 0}, "mean_difference": 0.155, "mean_absolute_difference_as_percent_of_the_mean_size": 31.3, "mean_absolute_difference_in_changes_between_members_as_percent_of_their_mean_size": 13.5}, "r²SCAN against HSE06": {"on_each_member's_sign": {"disagree": 0}, "on_each_pair's_order": {"disagree": 0}, "mean_difference": -0.15, "mean_absolute_difference_as_percent_of_the_mean_size": 30.3, "mean_absolute_difference_in_changes_between_members_as_percent_of_their_mean_size": 27.0}}}, {"quantity": "the mean of the two charges' relaxation energies, in eV", "methods_and_checks": ["DFT, in supercells of 120 to 224 sites, with the screened hybrid HSE06, r²SCAN with 1/ε∞ of exact exchange (DD-r²SCAN), the middle-range hybrid HISS and plain r²SCAN. Each has its own band edges and its own curves, along the line between the two charges' minima. A small v is a vacancy. These missed their lab check: 20 in HSE06, mostly in GaN, were too large by 0.17 eV on average (53% of their mean), as an offset and not a factor, though changes within a host were good to 28%."], "members": [{"member": "(0/-1)", "note": "Its own record has further notes. HSE06's and DD-r²SCAN's rest on an extended curve.", "DD-r²SCAN": 0.11, "HISS": 0.17, "r²SCAN": 0.04}, {"member": "(-1/-2)", "note": "Its own record has further notes.", "HSE06": 0.16, "DD-r²SCAN": 0.14, "HISS": 0.21, "r²SCAN": 0.06}]}, {"quantity": "the classical barrier to capturing an electron, in eV, where the level is in the gap and the curves give one under 2.5", "methods_and_checks": ["DFT, in supercells of 120 to 224 sites, with the screened hybrid HSE06, r²SCAN with 1/ε∞ of exact exchange (DD-r²SCAN), the middle-range hybrid HISS and plain r²SCAN. Each has its own band edges and its own curves, along the line between the two charges' minima. A small v is a vacancy. These missed their lab check: half of 16 in HSE06 were 0.12 to 2.3 eV where the measured activation energy is under 0.09, so a high one doesn't show that the real capture is slow."], "members": [{"member": "(0/-1)", "note": "Its own record has further notes. HSE06's, DD-r²SCAN's and HISS's rest on an extended curve."}, {"member": "(-1/-2)", "note": "Its own record has further notes.", "HSE06": 0.09, "r²SCAN": 0.09}]}, {"quantity": "the classical barrier to capturing a hole, in eV, where the level is in the gap and the curves give one under 2.5", "methods_and_checks": ["DFT, in supercells of 120 to 224 sites, with the screened hybrid HSE06, r²SCAN with 1/ε∞ of exact exchange (DD-r²SCAN), the middle-range hybrid HISS and plain r²SCAN. Each has its own band edges and its own curves, along the line between the two charges' minima. A small v is a vacancy. These missed their lab check: half of 16 in HSE06 were 0.12 to 2.3 eV where the measured activation energy is under 0.09, so a high one doesn't show that the real capture is slow."], "members": [{"member": "(0/-1)", "note": "Its own record has further notes. HSE06's, DD-r²SCAN's and HISS's rest on an extended curve."}, {"member": "(-1/-2)", "note": "Its own record has further notes. HSE06's is 0.6 to 1.9, by where the extension begins. DD-r²SCAN's and HISS's rest on an extended curve. In HSE06 the range of the hole's barrier includes an extension from a point at which two orbitals seem to mix, which tends to be too high."}]}]}